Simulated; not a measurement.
{"formula": "SrCa2As2", "space_group": "P-3m1", "property": "dielectric response", "method": {"name": "r²SCAN perturbation theory for the field, and r²SCAN+rVV10 finite displacements for the vibrations, at 0 K", "program": "our DFT code", "known_error": "In our tests against measurements, in r²SCAN, electronic permittivities of main-group and closed-shell compounds were typically 4% too high (65 crystals), and static ones under 20 were 4% off (85, mostly measured at room temperature)."}, "notes": ["The indices and the reflectance, at normal incidence, hold well below the gap and above the vibrations, and the polarisability is by Clausius and Mossotti's relation. A single permittivity is a mean over directions, and the single index and the reflectance follow from the mean electronic permittivity. The principal indices are listed lowest first, and the birefringence is their spread.", "Tensors have x along a and y in the plane of a and b, and a Born tensor is that of the atom at its site's listed position, with a row for each direction of the field.", "The listed frequencies are harmonic, at Γ and transverse, with each degenerate set given once. Stability away from Γ wasn't calculated.", "The remaining notes are on the crystal's structure and ground state.", "The gap in r²SCAN+rVV10 is typically 20 to 30% too narrow, by our tests."], "structure": {"cell": {"a": 4.798, "c": 7.574}, "sites": [["Sr", "1a", 0, 0, 0], ["Ca", "2d", "1/3", "2/3", 0.3532], ["As", "2d", "1/3", "2/3", 0.7575]], "relaxed_in": "r²SCAN+rVV10", "starting_structure": "a calculated one from the Alexandria database"}, "values": {"static_permittivity": 12.8, "electronic_permittivity": 6.45, "ionic_permittivity": 6.36, "refractive_index": 2.54, "principal_refractive_indices": [2.512, 2.512, 2.592], "birefringence": 0.081, "reflectance_below_the_gap": 0.189, "electronic_polarisability_Å3_per_formula_unit": 23.2, "static_permittivity_tensor": [[11.9, 0, 0], [0, 11.9, 0], [0, 0, 14.7]], "electronic_permittivity_tensor": [[6.31, 0, 0], [0, 6.31, 0], [0, 0, 6.72]], "born_charges_e": [{"site": "Sr", "mean": 2.26, "tensor": [[2.37, 0, 0], [0, 2.37, 0], [0, 0, 2.06]]}, {"site": "Ca", "mean": 1.83, "tensor": [[1.77, 0, 0], [0, 1.77, 0], [0, 0, 1.93]]}, {"site": "As", "mean": -2.96}], "infrared_active_frequencies_cm-1": [102, 127, 181, 212], "permittivity_that_each_adds": [1.95, 2.16, 0.5, 1.75], "other_optical_frequencies_cm-1": [100, 141, 186, 222], "highest_polar_longitudinal_frequency_cm-1": 255}, "ground_state": {"method": "r²SCAN+rVV10", "program": "our DFT code", "energy_above_hull_meV_per_atom": 0, "magnetic_order": "none"}, "repeats": [{"of": "the dielectric response", "report": ["VASP calculated the response to a field from finite fields, and the vibrations at Γ from displacements in r²SCAN+rVV10, for the crystal as our DFT code relaxed it.", "Electronic permittivity ε∞, with the ions held: 6.34 in the plane of a and b and 6.78 along c, with a mean of 6.48. Well below the gap and above the vibrations, the mean gives a refractive index of 2.546, and the birefringence is 0.086, with the higher index for a field along c.", "Born charges in e, as means over directions: Sr +2.25, Ca +1.82, As −2.94.", "Static permittivity, with the ions free and the cell held: 11.9 in the plane of a and b and 14.7 along c, with a mean of 12.8. Of the 6.31 that the ions add to the mean, 2.14 comes from the vibration at 127 cm⁻¹ (kinetic energy 51% Sr and 46% As), 1.94 from that at 102 cm⁻¹ (72% Sr and 19% As) and 1.74 from that at 211 cm⁻¹ (66% Ca and 34% As). The polar vibrations' mean frequency, weighted by what each adds and taken over inverse squares, is 130 cm⁻¹.", "Optical vibrations at Γ, without the longitudinal shift, in cm⁻¹: 100 (×2), 102* (×2), 127*, 141, 181*, 186, 211* (×2), 222 (×2). Those marked * are infrared-active. The lowest one's kinetic energy is 77% As and 23% Ca, and the highest one's 77% Ca and 23% As. With the field that a long polar wave brings, the highest frequency in any direction is 254 cm⁻¹, and that vibration's kinetic energy is 55% Ca and 43% As.", "VASP's response to a field is on a fixed k-mesh, and unlike our DFT code's has no test of its own error. We set its finite fields up to 2.5 times as strong as those from which VASP warns of tunnelling."]}], "notes_on_the_results": {"notes": ["Of the 6.36 that the ions add to the mean permittivity, 2.16 comes from the vibration at 127 cm⁻¹ (kinetic energy 50% Sr and 46% As), 1.95 from that at 102 cm⁻¹ (72% Sr and 19% As) and 1.75 from that at 212 cm⁻¹ (66% Ca and 34% As). The polar vibrations' mean frequency, weighted by what each adds and taken over inverse squares, is 130 cm⁻¹.", "The lowest optical vibration's kinetic energy is 77% As and 23% Ca, and the highest one's 77% Ca and 23% As.", "The structure's symmetry forbids piezoelectricity."]}, "run_times": {"this_property": ["Our DFT code, r²SCAN+rVV10 finite-difference Γ-point phonons with their ground state (5 atoms, 144 k-points): 13 s on 16 vCPUs (AMD EPYC).", "Our DFT code, r²SCAN DFPT permittivity and Born charges with their ground state (5 atoms, 144 k-points, further k-points of its own for the field's response): 34 s on 4 vCPUs (AMD EPYC).", "Together these used 5.7 vCPU-minutes."]}}